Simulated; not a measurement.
{"formula": "Rb3Mn2Cl9", "space_group": "C2/c", "property": "relaxed structure and formation energy", "method": {"name": "r²SCAN+U+rVV10 (U = 1.7 eV on Mn)", "program": "dft", "known_error": "On oxides and halides with a U in our tests, it missed measured formation enthalpies by 0.03 eV per atom and volumes by 2% on average. Its competing phases and elements may have used any of our builds. Put on one zero, their energies agreed within 0.13 meV per atom in nine of ten, but about one magnetic run in fifty ended in another state."}, "notes": ["A learned potential took the relaxation's first steps, and DFT finished it. No distortion of lower symmetry was looked for, except any that an order of spins or orbitals brings, so the crystal may be unstable against one.", "The hull is built from a list of measured and predicted phases of these elements, in the same method. Most of those were relaxed by a learned potential and then loosely by DFT, which in a few left the potential's cell as it was.", "The energies of the metals with a U, and of O₂, F₂ and Cl₂, each have a shift that is fitted to measured formation enthalpies.", "A label such as Rb1 counts that element's sites, in the structure's order.", "The formation energy is relative to bcc Rb, Mn's fitted energy and Cl₂'s fitted energy.", "Our list of phases has no other structure of this formula, so none was compared.", "Its gap is called direct or indirect in the zone of the magnetic cell, which is twice as large as the crystal's primitive cell and folds its bands.", "In our tests on five chlorides and bromides, the gap in r²SCAN with a U was up to 1.5 eV too narrow.", "r²SCAN+U+rVV10 can choose the wrong magnetic order, or give one to a crystal that really has none."], "caution": "Some of these results are doubtful; see the notes after them.", "values": {"formation_energy_eV_per_atom": -1.739, "energy_above_hull_meV_per_atom": 28, "band_gap_eV": 0.65, "gap_is_direct": true, "least_direct_gap_eV": 0.65, "density_g_per_cm3": 3.1, "volume_Å3_per_atom": 26.21, "magnetic_order": "antiferromagnetic", "kind_of_order_is_decided_in_this_method": true, "net_moment_μB_per_formula_unit": 0.0, "dimensions_of_bonding": 3, "is_polar": false, "nearest_neighbours_Å": {"Mn–Cl": 2.27, "Rb–Cl": 3.34}, "neighbours": {"Rb1 and Rb2": "12 Cl at 3.34 to 3.79 Å [RbCl₁₂ anticuboctahedron]", "Mn": "6 Cl (5 at 2.27 to 2.45 and 1 at 2.81 Å) [MnCl₆ octahedron, uneven bonds, angles 76 to 103°]", "Cl1": "2 Mn at 2.45 Å (87° apart) and 4 Rb (2 at 3.60 and 2 at 3.68 Å)", "Cl2, Cl4 and Cl5": "1 Mn at 2.27 to 2.39 Å and 4 Rb at 3.34 to 3.74 Å", "Cl3": "2 Mn at 2.33 and 2.81 Å (81° apart) and 4 Rb at 3.36 to 3.79 Å"}, "shortest_distances_of_other_pairs_Å": {"Mn–Mn": 3.37}, "lowest_mixture_of_other_formulas": [{"formula": "Rb4Mn3Cl12", "space_group": "Cmmm", "share_of_atoms": 0.679, "formation_energy_eV_per_atom": -1.812, "structure_is_from": "our own calculations"}, {"formula": "Rb2MnCl6", "space_group": "Fm-3m", "share_of_atoms": 0.321, "formation_energy_eV_per_atom": -1.671, "structure_is_from": "the Materials Project"}], "energy_above_that_mixture_meV_per_atom": 28}, "structure": {"cell": {"a": 13.787, "b": 11.895, "c": 9.066, "beta": 99.21}, "sites": [["Rb", "4e", 0, 0.0882, 0.25], ["Rb", "8f", 0.1729, 0.413, 0.0927], ["Mn", "8f", 0.0996, 0.2548, 0.6639], ["Cl", "4e", 0, 0.5956, 0.25], ["Cl", "8f", 0.0755, 0.3352, 0.4334], ["Cl", "8f", 0.0933, 0.1711, 0.8942], ["Cl", "8f", 0.1501, 0.0888, 0.5786], ["Cl", "8f", 0.2494, 0.1535, 0.2384]], "relaxed_in": "r²SCAN+U+rVV10 (U = 1.7 eV on Mn)", "before_relaxation": {"source": "a calculated one from the Alexandria database", "space_group": "R-3c", "cell": {"a": 12.168, "c": 18.841}, "sites": [["Rb", "18e", 0.339, 0, 0.25], ["Mn", "12c", 0, 0, 0.1629], ["Cl", "18e", 0.8453, 0, 0.25], ["Cl", "36f", 0.0001, 0.164, 0.1004]]}}, "notes_on_the_results": {"notes": ["The crystal's relaxation began in space group R-3c with 28 atoms in the primitive cell, and didn't keep that symmetry.", "Through its 6 Cl, Mn shares a face with 1 Mn. That count leaves out Rb.", "Against the structure on which the magnetic orders were first compared, the lowest one's relaxation strains the crystal by up to 2.0% and shifts atoms by up to 0.25 Å.", "Occupations of the d shells' natural orbitals, out of 1 for each spin, with U = 1.7 eV on Mn: Mn, majority 1.00 × 3, 0.99, 0.61 and minority 0.24, 0.15, 0.07, 0.06 × 2.", "The electrons with a U may settle in several states, and this is the lowest that a search found in this cell."]}, "run_times": {"relaxation_and_ground_state": ["The learned potential PET-OMat, first guess at the structure, which DFT may not use (28 atoms): 9 s on 4 vCPUs (AMD EPYC).", "r²SCAN+U+rVV10 single point, 48 runs (spin-polarised): from 5 s (28 atoms, 3×3×3 k-mesh, light settings) to 6.3 min (112 atoms, 16 k-points) on 16 vCPUs, summing to 31 min.", "r²SCAN+U+rVV10 search for the lowest filling of the orbitals, 2 runs (28 atoms, 4 k-points, spin-polarised, light settings): 52 to 66 s each on 4 vCPUs (Intel Xeon).", "r²SCAN+U+rVV10 search for the lowest filling of the orbitals (56 atoms, 2 k-points, spin-polarised, light settings): 43 s on 16 vCPUs (Intel Xeon).", "r²SCAN+U+rVV10 relaxation, 6 runs (spin-polarised): from 28 s (28 atoms, 4×4×4 k-mesh, 2 steps) to 10 min (56 atoms, 36 k-points, 10 steps) on 16 vCPUs (Intel Xeon), summing to 25 min.", "r²SCAN+U+rVV10 single point (28 atoms, 32 k-points, spin-polarised, light settings): 18 s on 16 vCPUs (AMD EPYC).", "r²SCAN+U+rVV10 single point with band energies, 3 runs (56 atoms, 36 k-points, spin-polarised): from 50 s (bands at 9 k-points) to 5.6 min (bands at 69 k-points) on 16 vCPUs, summing to 9.6 min.", "Together these used 18 vCPU-hours."]}}